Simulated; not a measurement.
{"material": "amorphous Si₀.₆Ta₀.₄O₁.₈₉N₀.₂₁ on 4H-SiC", "family": "amorphous insulators on GaN and silicon carbide", "design": {"channel": "4H-SiC", "host": "Si", "guest": "Ta", "share": 0.4, "nitrogen": 0.1}, "what": "one cell of amorphous Si₀.₆Ta₀.₄O₁.₈₉N₀.₂₁", "formula": "Ta14N8O65Si21", "method": "Quenched from the melt with the learned potential PET-MAD, which also gave the vibrations, and relaxed with its cell in r²SCAN (our DFT code). The gap with vibrations is from one snapshot, so its difference from the gap at rest is noisy. A gap is at Γ. It passes over one filled level for every 20 anions, and up to as many empty ones that are spread over fewer than ten atoms. The optical permittivity is from r²SCAN in VASP.", "check_against_measurements": {"summary": "Barriers for holes were compared with 18 photoemission values from three groups, mostly of simple oxides on GaN. A change of insulator within one group's values was 0.63 eV off, against 1.03 eV for predicting no change, but among the metal oxides alone it was hardly better than predicting no change. Barriers for electrons failed the same check (1.6 eV off, no better than no change), and oxynitrides, the interface's own dipole and the other properties are unchecked.", "properties": {"barrier for holes": {"bar": "missed, with an error in a change of 0.63 eV, where 0.5 was allowed and predicting no change gives 1.03", "least_change_taken_as_resolved": "0.65 eV"}}, "failed": {"barrier for electrons": "an error in a change of 1.63 eV, against a bar of 0.50 and 1.60 for predicting no change"}}, "known_limit": "Against 12 measured cases on GaN and SiC, ten of this method's conduction edges were within about 0.8 eV, as often high as low. MgO's was about 3 eV too low, and that of an oxide of Al and Ti 1.5 eV too high. So a change in the barrier for electrons between insulators was no better than predicting none.", "caveats": ["By our own rule, a cell is partly crystallised if its cations' strongest Bragg peak is over half a perfect crystal's. Glassy ones have 0.15 to 0.4 of it, and some lie between.", "The hybrid's gaps of these glasses can miss those of real films by about 2 eV either way. Silica's is 9.9 eV against a measured 8.9 (Afanas'ev and Stesmans, 2000), and MgO's barriers on GaN are 2.3 eV for holes and 0.1 for electrons, against a measured 1.2 and 2.8 (Supardan and colleagues, 2019)."], "quench_ps": 13.8, "partly_crystallised": false, "density_g_cm3": 4.23, "optical_permittivity_zz": 2.831, "gap_ev": {"r2scan": 3.836, "hse06": 4.579, "dielectric_dependent_pbe0": 6.242, "dielectric_dependent_pbe0_with_vibrations": 5.96}, "cations": {"Si": {"anions_around": 4.0, "median_bond_angstrom": 1.632}, "Ta": {"anions_around": 5.214, "median_bond_angstrom": 1.937}}, "largest_force_left_ev_angstrom": 0.042, "structure_from_learned_potential": {"lattice_angstrom": [[11.872, 0.0, 0.0], [0.0, 11.872, 0.0], [0.0, 0.0, 11.872]], "sites_fractional": [["Ta", 0.852, 0.6142, 0.8029], ["O", 0.2706, 0.0359, 0.1952], ["N", 0.5266, 0.1564, 0.9853], ["Ta", 0.8795, 0.8094, 0.057], ["Si", 0.4402, 0.8654, 0.4912], ["Ta", 0.9211, 0.2445, 0.5438], ["O", 0.9898, 0.4346, 0.1299], ["Si", 0.1051, 0.4616, 0.2057], ["Si", 0.5554, 0.3694, 0.5413], ["O", 0.2245, 0.0554, 0.401], ["Si", 0.014, 0.4976, 0.6157], ["N", 0.5402, 0.487, 0.9132], ["O", 0.0248, 0.0623, 0.2981], ["Si", 0.7483, 0.1979, 0.8895], ["Si", 0.5111, 0.1798, 0.8439], ["Si", 0.6033, 0.5807, 0.0045], ["O", 0.031, 0.8103, 0.9908], ["O", 0.1622, 0.7112, 0.3993], ["Si", 0.4929, 0.9762, 0.6961], ["O", 0.6094, 0.0385, 0.1812], ["O", 0.0501, 0.5656, 0.276], ["O", 0.964, 0.118, 0.6628], ["O", 0.6072, 0.0263, 0.6342], ["Ta", 0.2015, 0.0836, 0.0659], ["O", 0.872, 0.1158, 0.1341], ["O", 0.9552, 0.0008, 0.9607], ["Si", 0.4289, 0.2246, 0.0658], ["O", 0.4, 0.9344, 0.607], ["O", 0.9777, 0.8034, 0.6085], ["N", 0.5102, 0.9079, 0.9764], ["N", 0.8551, 0.3129, 0.4206], ["O", 0.0466, 0.9798, 0.5071], ["O", 0.7772, 0.7581, 0.5231], ["O", 0.8824, 0.6842, 0.1531], ["Ta", 0.6961, 0.8345, 0.6333], ["O", 0.8465, 0.7255, 0.9192], ["O", 0.3057, 0.1785, 0.008], ["O", 0.4014, 0.4373, 0.2568], ["O", 0.1804, 0.9684, 0.9623], ["Si", 0.3183, 0.6494, 0.8649], ["O", 0.2113, 0.5095, 0.1339], ["O", 0.334, 0.2321, 0.3909], ["N", 0.6494, 0.205, 0.775], ["O", 0.3658, 0.5499, 0.7846], ["Ta", 0.3671, 0.5568, 0.1504], ["O", 0.1706, 0.378, 0.2957], ["O", 0.9206, 0.9079, 0.1843], ["O", 0.3398, 0.6697, 0.2588], ["O", 0.555, 0.8642, 0.7591], ["Si", 0.2929, 0.6727, 0.3912], ["O", 0.4504, 0.0723, 0.7807], ["O", 0.9891, 0.5464, 0.8642], ["Si", 0.939, 0.1262, 0.0144], ["O", 0.4027, 0.361, 0.0465], ["O", 0.7778, 0.4786, 0.2788], ["Ta", 0.6603, 0.1239, 0.299], ["N", 0.4508, 0.3059, 0.8149], ["O", 0.5693, 0.8329, 0.5258], ["O", 0.2067, 0.4334, 0.8907], ["O", 0.4157, 0.9441, 0.3824], ["N", 0.7352, 0.5405, 0.0449], ["O", 0.183, 0.6537, 0.8526], ["Si", 0.7455, 0.371, 0.3593], ["O", 0.2869, 0.5426, 0.4295], ["O", 0.7996, 0.047, 0.3285], ["O", 0.9611, 0.3716, 0.6299], ["O", 0.7745, 0.172, 0.5821], ["O", 0.5621, 0.2342, 0.569], ["Si", 0.0602, 0.6193, 0.3989], ["Ta", 0.6241, 0.3955, 0.8145], ["Si", 0.906, 0.03, 0.2399], ["Ta", 0.8495, 0.5281, 0.1471], ["O", 0.0592, 0.9234, 0.7827], ["O", 0.7396, 0.8855, 0.0519], ["Si", 0.092, 0.0742, 0.4192], ["Ta", 0.366, 0.0911, 0.3268], ["O", 0.0572, 0.1954, 0.4708], ["Si", 0.9032, 0.7089, 0.55], ["O", 0.0664, 0.5187, 0.4914], ["Si", 0.0589, 0.9193, 0.9171], ["O", 0.7548, 0.4943, 0.8072], ["O", 0.8841, 0.2058, 0.9187], ["O", 0.9441, 0.683, 0.4231], ["Si", 0.5119, 0.8028, 0.8858], ["O", 0.5896, 0.7, 0.931], ["O", 0.6867, 0.2755, 0.2707], ["Si", 0.1238, 0.5285, 0.8333], ["O", 0.4289, 0.1813, 0.1946], ["N", 0.9125, 0.5979, 0.6438], ["O", 0.6435, 0.4065, 0.4432], ["O", 0.1207, 0.5027, 0.6995], ["O", 0.8123, 0.94, 0.6616], ["O", 0.0664, 0.1654, 0.0528], ["O", 0.7345, 0.7213, 0.7318], ["Ta", 0.377, 0.4248, 0.8908], ["O", 0.3707, 0.7499, 0.4703], ["O", 0.5919, 0.4292, 0.6586], ["O", 0.7272, 0.067, 0.9226], ["Ta", 0.9748, 0.9632, 0.6503], ["Ta", 0.3174, 0.3922, 0.3786], ["Si", 0.6538, 0.1593, 0.6355], ["O", 0.3477, 0.5966, 0.9906], ["O", 0.3842, 0.7662, 0.8492], ["O", 0.5348, 0.1148, 0.3845], ["O", 0.5228, 0.5871, 0.1174], ["O", 0.7032, 0.3157, 0.9385], ["O", 0.431, 0.3964, 0.4962], ["Ta", 0.6215, 0.0002, 0.0253]]}, "structure_after_r2scan": {"lattice_angstrom": [[11.641, 0.161, -0.46], [0.161, 12.138, 0.337], [-0.46, 0.337, 11.907]], "sites_fractional": [["Ta", 0.8556, 0.6112, 0.8139], ["O", 0.2721, 0.0514, 0.1986], ["N", 0.5331, 0.1457, 0.9737], ["Ta", 0.8844, 0.8017, 0.0657], ["Si", 0.4294, 0.8678, 0.4953], ["Ta", 0.9226, 0.2377, 0.5542], ["O", 0.9867, 0.449, 0.1267], ["Si", 0.1006, 0.478, 0.2085], ["Si", 0.5564, 0.3661, 0.5369], ["O", 0.2334, 0.084, 0.4055], ["Si", 0.0141, 0.4941, 0.6252], ["N", 0.5444, 0.4806, 0.9147], ["O", 0.0244, 0.0561, 0.305], ["Si", 0.7437, 0.1873, 0.8889], ["Si", 0.5045, 0.1823, 0.8334], ["Si", 0.5934, 0.5818, 0.0016], ["O", 0.0417, 0.8077, 0.0145], ["O", 0.1492, 0.7111, 0.3907], ["Si", 0.4917, 0.9839, 0.6914], ["O", 0.6139, 0.008, 0.1718], ["O", 0.0315, 0.5573, 0.2894], ["O", 0.9849, 0.0995, 0.6607], ["O", 0.6114, 0.0296, 0.6395], ["Ta", 0.2124, 0.0794, 0.0539], ["O", 0.8852, 0.1148, 0.1179], ["O", 0.9678, 0.9973, 0.9548], ["Si", 0.4451, 0.2097, 0.0574], ["O", 0.3948, 0.9454, 0.599], ["O", 0.9881, 0.7981, 0.5982], ["N", 0.498, 0.9027, 0.9707], ["N", 0.8308, 0.2854, 0.4295], ["O", 0.0768, 0.9758, 0.5157], ["O", 0.7729, 0.7623, 0.5289], ["O", 0.8727, 0.685, 0.171], ["Ta", 0.7014, 0.8406, 0.6348], ["O", 0.8654, 0.7126, 0.9303], ["O", 0.3163, 0.1714, 0.9992], ["O", 0.3989, 0.4632, 0.2462], ["O", 0.1942, 0.956, 0.9694], ["Si", 0.3023, 0.6682, 0.8671], ["O", 0.1982, 0.5461, 0.1457], ["O", 0.3614, 0.2476, 0.3561], ["N", 0.6395, 0.2067, 0.775], ["O", 0.359, 0.5632, 0.8129], ["Ta", 0.3545, 0.5995, 0.1525], ["O", 0.1723, 0.3853, 0.2921], ["O", 0.9154, 0.909, 0.1835], ["O", 0.3387, 0.702, 0.2639], ["O", 0.552, 0.8712, 0.7608], ["Si", 0.2863, 0.6826, 0.3901], ["O", 0.4454, 0.0816, 0.7641], ["O", 0.9917, 0.5312, 0.8769], ["Si", 0.9469, 0.1189, 0.0006], ["O", 0.4213, 0.3419, 0.0441], ["O", 0.7761, 0.4627, 0.2825], ["Ta", 0.6408, 0.121, 0.2744], ["N", 0.4439, 0.3115, 0.8091], ["O", 0.5631, 0.8361, 0.5334], ["O", 0.218, 0.4423, 0.9217], ["O", 0.4062, 0.9437, 0.3804], ["N", 0.7309, 0.5472, 0.0498], ["O", 0.1649, 0.6547, 0.8411], ["Si", 0.7266, 0.3567, 0.3535], ["O", 0.2916, 0.551, 0.4138], ["O", 0.7946, 0.0582, 0.3051], ["O", 0.9597, 0.3719, 0.6202], ["O", 0.788, 0.1749, 0.6247], ["O", 0.5682, 0.2317, 0.5561], ["Si", 0.0515, 0.6189, 0.4057], ["Ta", 0.6297, 0.3954, 0.817], ["Si", 0.9057, 0.0303, 0.2326], ["Ta", 0.8459, 0.5305, 0.1612], ["O", 0.0649, 0.8983, 0.7941], ["O", 0.7392, 0.8675, 0.0316], ["Si", 0.097, 0.0775, 0.4255], ["Ta", 0.3705, 0.0956, 0.3286], ["O", 0.0517, 0.1913, 0.4728], ["Si", 0.9026, 0.7069, 0.5536], ["O", 0.0745, 0.5268, 0.5094], ["Si", 0.0682, 0.9074, 0.928], ["O", 0.752, 0.4973, 0.8159], ["O", 0.8843, 0.1966, 0.8989], ["O", 0.9302, 0.6763, 0.4274], ["Si", 0.4966, 0.8074, 0.8767], ["O", 0.572, 0.6969, 0.9209], ["O", 0.6658, 0.2741, 0.2596], ["Si", 0.1258, 0.5244, 0.846], ["O", 0.4654, 0.1615, 0.1887], ["N", 0.9151, 0.5975, 0.6542], ["O", 0.6276, 0.4043, 0.4299], ["O", 0.1205, 0.4804, 0.7203], ["O", 0.8266, 0.9362, 0.6509], ["O", 0.0763, 0.1635, 0.0353], ["O", 0.7421, 0.728, 0.7402], ["Ta", 0.3858, 0.42, 0.897], ["O", 0.3571, 0.7564, 0.4793], ["O", 0.6016, 0.4187, 0.6539], ["O", 0.7308, 0.0592, 0.9262], ["Ta", 0.9938, 0.9492, 0.6488], ["Ta", 0.3266, 0.4032, 0.3653], ["Si", 0.657, 0.1599, 0.6419], ["O", 0.3203, 0.6643, 0.0053], ["O", 0.3664, 0.7782, 0.8254], ["O", 0.5467, 0.0952, 0.3861], ["O", 0.51, 0.5886, 0.1069], ["O", 0.7079, 0.3041, 0.94], ["O", 0.4222, 0.3943, 0.5046], ["Ta", 0.6192, 0.9853, 0.0184]]}, "run_times": ["r²SCAN and HSE06 on the channel's crystal in our DFT code (8 atoms): 8 s on 16 vCPUs (Intel Xeon).", "melt, quench and vibrations of the glass with PET-MAD, 6 runs (108 atoms): 1,920 to 2,164 s each on 4 vCPUs (AMD EPYC).", "r²SCAN relaxation of the glass in our DFT code, 6 runs (108 atoms): 183 to 544 s each on 16 vCPUs (AMD EPYC, Intel Xeon).", "levels of the glass in our DFT code, once with HSE06 and twice with dielectric-dependent PBE0, 6 runs (108 atoms): 189 to 518 s each on 16 vCPUs (AMD EPYC, Intel Xeon).", "melt and quench of the insulator on the channel with PET-MAD, 10 runs (288 atoms): 819 to 2,105 s each on 16 vCPUs (AMD EPYC, Intel Xeon).", "r²SCAN relaxation of the stack in our DFT code, 10 runs (384 atoms): 202 to 443 s each on 16 vCPUs (AMD EPYC, Intel Xeon)."]}